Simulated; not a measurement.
{"formula": "CaO2", "space_group": "C2/c", "property": "infrared spectrum", "method": {"name": "r²SCAN, from the harmonic vibrations at Γ and the Born charges", "program": "dft", "known_error": "In our tests of r²SCAN on 200 measured infrared and Raman lines of 41 crystals, half of the frequencies were within 1.6% and nine in ten within 7%, soft ones worst, but no intensity was compared with a measurement."}, "notes": ["By symmetry, the optical modes are 4Ag + 5Bg, seen in Raman spectra alone; and 3Au + 3Bu, seen in infrared spectra alone.", "Only a few kinds of bond are examined in naming a mode's motion, so it may also stretch others.", "The lines are at their harmonic, transverse frequencies. Stability away from Γ wasn't calculated. Intensities are areas, averaged over directions and for a mole of the formula as it's written. A relative one has the largest as 100, and is null where symmetry forbids the line. Brackets give the direction of the field that is absorbed. Only the main shares of the kinetic energy are given.", "The remaining notes are on the crystal's structure and ground state.", "The gap in r²SCAN is typically 20 to 30% too narrow, by our tests."], "values": {"infrared_active_lines": 6, "strongest_line_cm-1": 314, "its_intensity_km_per_mol": 317, "total_intensity_km_per_mol": 969, "highest_polar_longitudinal_frequency_cm-1": 504, "lines": [{"frequency_cm-1": 159, "symmetry": "Bg", "relative_intensity": null, "raman_active": true, "kinetic_energy": "Ca 74%, O 26%"}, {"frequency_cm-1": 179, "symmetry": "Ag", "relative_intensity": null, "raman_active": true, "kinetic_energy": "Ca 90%"}, {"frequency_cm-1": 255, "symmetry": "Bu (⊥ b)", "relative_intensity": 36, "raman_active": false, "kinetic_energy": "O 80%, Ca 20%", "motion": "shifts O₂ groups"}, {"frequency_cm-1": 277, "symmetry": "Bu (⊥ b)", "relative_intensity": 68, "raman_active": false, "kinetic_energy": "O 69%, Ca 31%", "motion": "shifts O₂ groups"}, {"frequency_cm-1": 281, "symmetry": "Au (∥ b)", "relative_intensity": 75, "raman_active": false, "kinetic_energy": "O 63%, Ca 37%", "motion": "shifts O₂ groups"}, {"frequency_cm-1": 284, "symmetry": "Au (∥ b)", "relative_intensity": 0, "raman_active": false, "kinetic_energy": "O 100%", "motion": "shifts O₂ groups"}, {"frequency_cm-1": 301, "symmetry": "Bg", "relative_intensity": null, "raman_active": true, "kinetic_energy": "O 58%, Ca 42%", "motion": "turns O₂ groups"}, {"frequency_cm-1": 314, "symmetry": "Bu (⊥ b)", "relative_intensity": 100, "raman_active": false, "kinetic_energy": "O 62%, Ca 38%", "motion": "shifts O₂ groups"}, {"frequency_cm-1": 333, "symmetry": "Ag", "relative_intensity": null, "raman_active": true, "kinetic_energy": "O 90%", "motion": "turns O₂ groups"}, {"frequency_cm-1": 341, "symmetry": "Bg", "relative_intensity": null, "raman_active": true, "kinetic_energy": "Ca 79%, O 21%"}, {"frequency_cm-1": 344, "symmetry": "Bg", "relative_intensity": null, "raman_active": true, "kinetic_energy": "O 95%", "motion": "turns O₂ groups"}, {"frequency_cm-1": 358, "symmetry": "Ag", "relative_intensity": null, "raman_active": true, "kinetic_energy": "O 100%", "motion": "turns O₂ groups"}, {"frequency_cm-1": 364, "symmetry": "Au (∥ b)", "relative_intensity": 27, "raman_active": false, "kinetic_energy": "O 93%", "motion": "shifts O₂ groups"}, {"frequency_cm-1": 865, "symmetry": "Bg", "relative_intensity": null, "raman_active": true, "kinetic_energy": "O 100%", "motion": "stretches O–O"}, {"frequency_cm-1": 892, "symmetry": "Ag", "relative_intensity": null, "raman_active": true, "kinetic_energy": "O 100%", "motion": "stretches O–O"}]}, "structure": {"cell": {"a": 6.768, "b": 3.636, "c": 6.995, "beta": 118.15}, "sites": [["Ca", "4e", 0, 0.1422, 0.25], ["O", "8f", 0.2434, 0.1434, 0.0879]], "relaxed_in": "r²SCAN", "starting_structure": "a calculated one from the Open Quantum Materials Database"}, "ground_state": {"method": "r²SCAN", "program": "dft", "energy_above_hull_meV_per_atom": 0, "magnetic_order": "none"}, "notes_on_the_results": {"notes": ["The Born charges, as means over directions and each element's atoms, are 2.42 for Ca and −1.21 for O."]}, "run_times": {"this_property": ["r²SCAN DFPT Γ-point phonons, permittivity and Born charges with their ground state (6 atoms, 128 k-points, further k-points of its own for the field's response): 12 s on 16 vCPUs (AMD EPYC)."]}}